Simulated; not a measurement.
{"formula": "CoPtNpO6", "space_group": "P-31c", "property": "magnetic ground state among collinear orders", "method": {"name": "r²SCAN+U (U = 2.3 eV on Co and 1 eV on Np)", "program": "dft", "known_error": "On oxides and halides with a U in our tests, it told rightly whether a magnet has a net moment or is an antiferromagnet in 158 of 184, missed measured ordered moments by 0.3 μB on average, and gave an order to 10 of 11 that really have none."}, "notes": ["The moments are spins alone, and a site's is that within a sphere whose radius is about 0.4 of its atom's shortest bond.", "The values with spin–orbit coupling rest on a further run, with no atom moved and the spins started along c. All the others leave it out. A small change in an actinide's spin doesn't show that the coupling matters little.", "The moments on neptunium are the spins alone, without the orbital moment, which opposes the spin and is usually as large or larger. The real moments on neptunium, and their order, may be quite different, or they may vanish.", "In our tests on oxides, the gap in r²SCAN with a U missed measured ones by 0.5 eV on average, and was about as often too wide as too narrow."], "caution": "Some of these results are doubtful; see the notes after them.", "structure": {"cell": {"a": 5.203, "c": 9.083}, "sites": [["Co", "2b", 0, 0, 0], ["Pt", "2c", "1/3", "2/3", 0.25], ["Np", "2d", "2/3", "1/3", 0.25], ["O", "12i", 0.0091, 0.3413, 0.128]], "relaxed_in": "r²SCAN+U (U = 2.3 eV on Co and 1 eV on Np)", "starting_structure": "a calculated one from the Alexandria database"}, "values": {"magnetic_order": "ferromagnetic", "kind_of_order_is_decided_in_this_method": true, "net_moment_μB_per_formula_unit": 4.0, "magnetisation_T": 0.44, "site_moments_μB": {"Co": 2.61, "Np": 1.17, "O": -0.03}, "with_spin_orbit": {"sizes_of_spin_moments_μB": {"Co": 2.61, "Np": 1.06}, "net_spin_moment_μB_per_formula_unit": 3.93}, "without_it_on_the_same_k_points": {"sizes_of_spin_moments_μB": {"Co": 2.61, "Np": 1.17}, "net_spin_moment_μB_per_formula_unit": 4.0}, "list_of_orders": [{"order": "parallel spins", "energy_meV_per_magnetic_atom": 0}, {"order": "spins opposed in 1/3 of the Co–Np pairs at 3.77 Å and 2/3 of the Np–Np pairs at 5.45 Å", "energy_meV_per_magnetic_atom": 6.5}, {"order": "spins opposed in 1/3 of the Co–Np pairs at 3.77 Å and 1/3 of the Np–Np pairs at 5.45 Å", "energy_meV_per_magnetic_atom": 6.8}, {"order": "Co opposed to Np (spins opposed in all of the Co–Np pairs at 3.77 Å and none of the Np–Np pairs at 5.45 Å)", "energy_meV_per_magnetic_atom": 24}]}, "ground_state": {"method": "r²SCAN+U", "program": "dft", "energy_above_hull_meV_per_atom": 66}, "notes_on_the_results": {"notes": ["By their coarse meshes of k-points, the list's energies can be several meV off.", "This is the lowest state found from eight collinear starts. The list's distances and energies, per Co or Np atom, are from rougher runs with fewer k-points, on the structure relaxed from parallel spins. With the full k-points, and relaxed only where that promised a gain, the best other state lies 6.5 meV per Co or Np atom higher. The list leaves out further states, from +10.5 up.", "The electrons with a U may settle in several states, and this is the lowest that a search found in this cell."]}}